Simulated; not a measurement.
{"formula": "FeAsS", "space_group": "Pmn2_1", "property": "relaxed structure and formation energy", "method": {"name": "r²SCAN", "program": "dft", "known_error": "On magnetic metals in our tests, it missed measured formation enthalpies by 0.08 eV per atom and volumes by 2% on average. Its competing phases and elements may have used any of our builds. Put on one zero, their energies agreed within 0.13 meV per atom in nine of ten, but about one magnetic run in fifty ended in another state."}, "notes": ["A learned potential took the relaxation's first steps, and DFT finished it. No distortion of lower symmetry was looked for, except any that an order of spins or orbitals brings, so the crystal may be unstable against one.", "The hull is built from a list of measured and predicted phases of these elements, in the same method. Most of those were relaxed by a learned potential and then loosely by DFT, which in a few left the potential's cell as it was.", "In our tests the cohesive energies of 22 transition metals missed by 0.4 eV per atom on average, and a compound carries its elements' errors in proportion.", "r²SCAN can give a metal moments that are too large, or that the real one lacks, and can choose the wrong order."], "caution": "Some of these results are doubtful; see the notes after them.", "values": {"formation_energy_eV_per_atom": -0.35, "energy_above_hull_meV_per_atom": 17, "cohesive_energy_eV_per_atom": 3.85, "band_gap_eV": 0.0, "states_at_fermi_level_per_eV_per_atom": 0.09, "unenhanced_sommerfeld_coefficient_mJ_per_K2_per_mol_of_atoms": 0.21, "density_g_per_cm3": 6.14, "volume_Å3_per_atom": 14.68, "magnetic_order": "antiferromagnetic", "kind_of_order_is_decided_in_this_method": true, "net_moment_μB_per_formula_unit": 0.0, "dimensions_of_bonding": 3, "is_polar": true, "nearest_neighbours_Å": {"Fe–S": 2.25, "Fe–As": 2.32}, "neighbours": {"Fe": "3 S (1 at 2.25 and 2 at 2.28 Å) and 3 As (1 at 2.32 and 2 at 2.37 Å) [FeS₃As₃ octahedron, angles 86 to 94°]", "As": "3 Fe (1 at 2.32 and 2 at 2.37 Å) and 1 S at 2.34 Å", "S": "3 Fe (1 at 2.25 and 2 at 2.28 Å) and 1 As at 2.34 Å"}, "shortest_distances_of_other_pairs_Å": {"Fe–Fe": 3.23}, "lowest_mixture_of_other_formulas": [{"formula": "FeS", "space_group": "P4/nmm", "share_of_atoms": 0.667, "formation_energy_eV_per_atom": -0.55, "structure_is_from": "the Materials Project"}, {"formula": "As", "share_of_atoms": 0.333}], "energy_above_that_mixture_meV_per_atom": 17}, "measured": ["Measured on FeAsS (P21/c): band gap 0.78 eV.", "Measured on FeAsS (arsenopyrite, P21/c): density 6.1 g/cm³ (specific gravity).", "Measured on FeAsS (arsenopyrite type, P21/c): density 6.15 g/cm³ (298 K, X-ray density).", "Measured on FeAsS (arsenopyrite, P21/c): density 6.07 g/cm³ (specific gravity).", "Measured on FeAsS (P-1): volume 14.54 Å³/atom (diffraction)."], "structure": {"cell": {"a": 3.229, "b": 4.806, "c": 5.677}, "sites": [["Fe", "2a", 0, 0.2329, 0], ["As", "2a", 0, 0.442, 0.3687], ["S", "2a", 0, 0.0644, 0.6298]], "relaxed_in": "r²SCAN", "before_relaxation": {"source": "a calculated one from the Open Quantum Materials Database", "space_group": "Pmn2_1", "cell": {"a": 3.179, "b": 4.87, "c": 5.687}, "sites": [["Fe", "2a", 0, 0.2306, 0], ["As", "2a", 0, 0.4414, 0.3671], ["S", "2a", 0, 0.0643, 0.6342]]}}, "notes_on_the_results": {"notes": ["The states at the Fermi level are averaged over about 0.1 eV. Its bands overlap so little that this average may be what gives it most of them, so they and the Sommerfeld coefficient are only rough.", "Through its 3 S, Fe shares corners with 6 Fe (Fe–S–Fe 90 to 122°). That count leaves out As.", "The formation energy is relative to ferromagnetic bcc Fe, black As (not its usual form) and orthorhombic S₈.", "Another structure of this formula, a measured one (COD 9016639) in space group P2_1/c, lies 12 meV per atom below the crystal. That structure has a formation energy of −0.362 eV per atom and 14.2 Å³ per atom, and is listed with 12 atoms in its primitive cell. On its own mesh of k-points, that structure's gap is 0.8 eV in r²SCAN (a full calculation, which looks between those k-points, may find it up to 1 eV narrower, or closed).", "The relaxed crystal is itself among the listed phases, one built by analogy.", "It has no gap, as the valence and conduction bands overlap, by at least 0.19 eV.", "Its bands, in r²SCAN, touch or overlap only slightly, and that functional can close a real gap."]}, "run_times": {"relaxation_and_ground_state": ["The learned potential PET-OMat, first guess at the structure, which DFT may not use (6 atoms): 11 s on 4 vCPUs (AMD EPYC).", "r²SCAN single point, 13 runs: from 12 s (6 atoms, 108 k-points, spin-polarised) to 55 s (6 atoms, 1,008 k-points, spin-polarised) on 4 vCPUs (Intel Xeon), summing to 6.2 min.", "r²SCAN single point, 13 runs (spin-polarised): from 6 s (12 atoms, 256 k-points, light settings) to 60 s (24 atoms, 128 k-points, light settings) on 16 vCPUs, summing to 5.0 min.", "r²SCAN relaxation, 2 runs (spin-polarised, 7 steps): 18 s (6 atoms, 432 k-points) and 53 s (12 atoms, 245 k-points) on 16 vCPUs (Intel Xeon).", "r²SCAN single point with band energies, 5 runs (6 atoms, 1,008 k-points, spin-polarised): from 10 s (bands at 35 k-points) to 75 s (bands at 1,146 k-points) on 16 vCPUs, summing to 3.6 min.", "Together these used 3.0 vCPU-hours."]}}